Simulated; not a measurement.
{"formula": "KRh2O4", "space_group": "Pm", "property": "Bader charges", "method": {"name": "r²SCAN, with Bader's analysis of the density", "program": "our DFT code", "known_error": "In our tests on over 100 crystals, our DFT code's and VASP's mean charges of an element differed by 0.01 e in the median, and by about 0.3 e at most, in perchlorates, where our DFT code's match a calculation with all the electrons."}, "notes": ["A Bader charge is not an oxidation state: in a salt it's usually smaller, and in an alloy it also counts how the atoms share the space.", "Our own script averages the atoms' charges, and gives any maximum of the density on a bond between two like atoms of a non-metal or metalloid to those atoms.", "Electrons between the atoms, as in an electride, count as an atom's unless the density has a maximum there.", "The remaining notes are on the crystal's structure and ground state.", "Without a U, r²SCAN can turn an insulating oxide or halide with moments into a metal.", "r²SCAN can give a metal moments that are too large, or that the real one lacks, and can choose the wrong order."], "caution": "The crystal's structure or ground state is in some doubt; see the notes after the results.", "structure": {"cell": {"a": 5.275, "b": 3.105, "c": 6.41, "beta": 106.73}, "sites": [["K", "1a", 0, 0, 0], ["Rh", "1a", 0.1655, 0, 0.514], ["Rh", "1b", 0.6641, 0.5, 0.5038], ["O", "1a", 0.5553, 0, 0.6604], ["O", "1a", 0.7787, 0, 0.3509], ["O", "1b", 0.0552, 0.5, 0.6732], ["O", "1b", 0.2692, 0.5, 0.3501]], "relaxed_in": "r²SCAN", "starting_structure": "a calculated one, made by putting other elements into a structure from the Materials Project or the Crystallography Open Database and relaxing it with the learned potential PET-OMat"}, "values": {"mean_charges_e": {"K": 0.87, "Rh": 1.47, "O": -0.95}, "mean_basin_volumes_Å3": {"K": 19.0, "Rh": 11.9, "O": 12.9}}, "ground_state": {"method": "r²SCAN", "program": "our DFT code", "energy_above_hull_meV_per_atom": 30, "magnetic_order": "ferrimagnetic", "kind_of_order_is_decided_in_this_method": false}, "notes_on_the_results": {"notes": ["The basins leave out 6% of the cell, where the density is under 0.001 electrons per bohr³.", "The remaining notes are on the crystal's structure and ground state.", "Another structure of this formula, one built by analogy with a form of NaFe₂O₄, in space group Pmmn, lies 29 meV per atom below the crystal.", "The magnetic order is undecided, since the lowest states are too close to rank with confidence."]}, "run_times": {"this_property": ["Our DFT code, r²SCAN single point with Bader charges (7 atoms, 840 k-points, spin-polarised): 2.5 min on 16 vCPUs (Intel Xeon)."]}}